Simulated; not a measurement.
{"material": "GaN with Sr on 12.5% of the cation sites and Hf on 12.5% of the cation sites, stress-free", "series": ["GaN with 6 X on cation sites and 6 Hf on cation sites, in a cell of 48 formula units, stress-free: the element X changes", "GaN with 6 Sr on cation sites and 6 X on cation sites, in a cell of 48 formula units, stress-free: the element X changes", "GaN with n Sr on cation sites and n Hf on cation sites, in a cell of 48 formula units, stress-free: the number n changes"], "method": "Plane-wave PAW DFT in our DFT code, with static nuclei, in a neutral periodic cell of 48 formula units, Ga36Sr6Hf6N48. Structures were searched with the learned potential PET-MAD, which also proposed the steps, and relaxed on r²SCAN+rVV10's forces at the k-point (¼, ¼, ¼). Values in r²SCAN, PBEsol and LDA are each relaxed again in that functional, on its own lattice, and HSE06's are single points on the r²SCAN+rVV10 structures. Energies, gaps and charges are taken on four k-points that include Γ, after a search for lower electronic states, which also tries spin in the main method, and in the others if the gap is narrow. A gap is between the last filled and the first empty level there, a defect's included. The smooth cutoff is centred at 570 eV, or 510 eV in HSE06. The cell's size and c/a are free, and it keeps its hexagonal shape. The cations are in one fixed quasi-random arrangement. Coordinations are Hoppe's effective ones, with their weighted bond lengths. The dopants' and vacancies' sites aren't searched again in the reversed state, so it can differ in energy. Uniform reversal is a climbing elastic band on which the columns of atoms along c are held in step. The atoms are otherwise free. A barrier is its top over the starting state. That top wasn't tested for a second unstable direction, so a lower way may lie beside it. The polarisation is half the charge that a reversal moves along c, by Berry phases. Those phases, and the images' and the reversed state's energies, are at (¼, ¼, ¼). The steepest slope is the field along c at which the band's own path would run downhill throughout. Nothing is relaxed in a field, so it only estimates the intrinsic coercive field. Real films switch by nuclei and moving walls, at lower fields. The free path holds no atoms, and its barrier depends on the cell's size. It was searched with PET-MAD, on which its way between the saddles rests. The other methods have only the saddle that is highest in the main one.", "known_errors": ["The checks against measurements give mean differences, for r²SCAN+rVV10 unless another method is named. Our marks were set beforehand. A value's is in brackets, and changes between compositions or stresses have to be within 50% of their size, with 80% going the right way.", "The polarisation, against the remanent one of AlScN, AlBN, AlYN, AlGdN, GaScN and ZnMgO films: 7% off on 15 values (mark 10%); the changes are 37% off; 6 of 6 go the right way. This met our marks.", "The steepest slope of a uniform reversal's energy against its polarisation, in stress-free cells, against alloy films' coercive fields: 4.0 times as large on 9 values (mark 50%). This missed our marks. In clamped AlScN it's 6 times. Films switch by nuclei and moving walls.", "That slope's relative changes, against those of coercive fields: the changes are 39% off; 12 of 14 go the right way. This met our marks.", "Barriers have no measured values. Other dopants weren't checked, nor the effects of vacancies.", "VASP's r²SCAN+rVV10 differs by 1% on 6 barriers (of 228 meV per formula unit on average).", "In undoped crystals, on 24 barriers (of 409 meV per formula unit on average), the differences from the RPA are 3% for r²SCAN+rVV10, 4% for r²SCAN, 8% for PBEsol, 4% for LDA and 2% for HSE06.", "The free path is searched twice, the second time harder, and the lower sound one is kept. ", "Our DFT code warns that the Berry phases' mesh is coarse, but 2×2×4 k-points changed 7 polarisations by 0.2% at most.", "Another quasi-random arrangement of the dopants changed 12 uniform barriers by 4% on average, and 19 meV per formula unit at most."], "starting_state": {"r²SCAN+rVV10": {"a_A": 3.329, "c_A": 5.311, "c_over_a": 1.595, "mean_u": 0.3824, "least_and_most_buckling_of_a_column_A": [0.24, 0.8], "volume_per_cation_site_A3": 25.49, "by_element": {"Ga": {"coordination": 3.9, "bond_A": 1.961, "bader_charge_e": 1.63}, "Hf": {"coordination": 4.0, "bond_A": 2.056, "bader_charge_e": 2.32}, "Sr": {"coordination": 4.1, "bond_A": 2.405, "bader_charge_e": 1.44}, "N": {"coordination": 3.5, "bond_A": 1.978, "bader_charge_e": -1.69}}}, "gap_eV": {"r²SCAN+rVV10": 1.16, "HSE06": 1.97}}, "uniform_reversal": {"by the layered hexagonal structure": {"motion": "Each buckled layer flattens, and buckles the other way.", "barrier_meV_per_formula_unit": {"r²SCAN+rVV10": 327.8, "r²SCAN": 335.1, "PBEsol": 302.8, "LDA": 312.1, "HSE06": 332.1}, "polarisation_uC_per_cm2": {"r²SCAN+rVV10": 118.5, "r²SCAN": 117.9, "PBEsol": 118.3, "LDA": 120.6}, "steepest_slope_as_a_field_there_and_back_MV_per_cm": {"r²SCAN+rVV10": [29.2, 28.5], "r²SCAN": [29.0, 28.9], "PBEsol": [27.3, 26.6], "LDA": [28.4, 27.8]}, "reversed_state's_energy_meV_per_formula_unit": {"r²SCAN+rVV10": -5.7, "r²SCAN": -4.6, "PBEsol": -4.6, "LDA": -5.5}, "r²SCAN+rVV10": {"anions'_mean_travel_against_the_cations_A": 1.249, "effective_charge_of_an_anion_over_that_travel_e": -3.02, "images": {"charge_switched_uC_per_cm2": [0.0, 2.9, 9.2, 22.2, 46.1, 78.8, 115.4, 152.3, 185.3, 209.8, 224.1, 232.4, 236.9], "energy_meV_per_formula_unit": [0.0, 8.2, 37.3, 96.8, 190.8, 287.4, 327.6, 288.6, 196.6, 105.9, 42.6, 5.9, -5.7], "largest_force_left_eV_per_A": 0.05}}, "top": {"r²SCAN+rVV10": {"a_A": 3.475, "c_A": 4.766, "c_over_a": 1.372, "mean_u": 0.4983, "least_and_most_buckling_of_a_column_A": [-0.01, 0.03], "volume_per_cation_site_A3": 24.92, "by_element": {"Ga": {"coordination": 3.6, "bond_A": 1.968, "bader_charge_e": 1.64}, "Hf": {"coordination": 4.6, "bond_A": 2.106, "bader_charge_e": 2.37}, "Sr": {"coordination": 4.7, "bond_A": 2.403, "bader_charge_e": 1.42}, "N": {"coordination": 3.3, "bond_A": 1.994, "bader_charge_e": -1.71}}}, "gap_eV": {"r²SCAN+rVV10": 1.22, "HSE06": 2.04}}}}, "lowest_free_path_found": {"search": "PET-MAD relaxed 10 paths, towards 1 reversed state. The one that was kept, by its r²SCAN+rVV10 top, began as the route by the layered hexagonal structure, taken by single columns. It has 19 high summits in PET-MAD, of which r²SCAN+rVV10 refined 1.", "barrier_meV_per_formula_unit": {"r²SCAN+rVV10": 65.9, "r²SCAN": 63.7, "PBEsol": 63.8, "LDA": 66.6, "HSE06": 61.1}, "r²SCAN+rVV10": {"barrier_eV_per_cell": 3.16, "barrier_over_the_lowest_uniform_one": 0.2, "columns_at_the_top": {"under a fifth of the way": 7, "on their way": 4, "over four fifths of the way": 13}}, "top": {"r²SCAN+rVV10": {"a_A": 3.343, "c_A": 5.316, "c_over_a": 1.59, "mean_u": 0.5259, "least_and_most_buckling_of_a_column_A": [-0.76, 0.81], "volume_per_cation_site_A3": 25.73, "by_element": {"Ga": {"coordination": 3.9, "bond_A": 1.956, "bader_charge_e": 1.63}, "Hf": {"coordination": 4.1, "bond_A": 2.08, "bader_charge_e": 2.35}, "Sr": {"coordination": 4.1, "bond_A": 2.437, "bader_charge_e": 1.44}, "N": {"coordination": 3.5, "bond_A": 1.975, "bader_charge_e": -1.7}}}, "gap_eV": {"r²SCAN+rVV10": 1.39, "HSE06": 2.21}}}, "changes": {"from": "GaN, stress-free", "the barrier to uniform reversal by the layered hexagonal structure, in meV per formula unit": {"r²SCAN+rVV10": -162.4, "r²SCAN": -160.3, "PBEsol": -165.3, "LDA": -174.9, "HSE06": -157.6, "methods_agree_on_the_sign": "yes"}, "the barrier on the lowest free path found, in meV per formula unit": {"r²SCAN+rVV10": -60.3, "r²SCAN": -56.3, "PBEsol": -54.7, "LDA": -60.0, "HSE06": -55.3, "methods_agree_on_the_sign": "yes"}, "the polarisation that reverses by the layered hexagonal structure, in μC/cm²": {"r²SCAN+rVV10": -15.7, "r²SCAN": -15.6, "PBEsol": -15.4, "LDA": -16.0, "methods_agree_on_the_sign": "yes"}}, "r²SCAN+rVV10_structure_at_the_top_by_the_layered_hexagonal_structure": {"cell_A": [[10.425, 0.0, 0.0], [0.0, 12.037, 0.0], [0.0, 0.0, 9.533]], "fractional_positions": {"Ga": "0.9991 0.0043 0.9681; 0.1517 0.2581 0.9784; 0.9986 0.1617 0.2298; 0.1592 0.4143 0.2166; 0.9952 0.9969 0.4718; 0.1507 0.2564 0.4644; 0.9893 0.1686 0.7115; 0.1427 0.4175 0.7218; 0.9964 0.5026 0.9763; 0.9977 0.6723 0.2246; 0.1640 0.9220 0.2279; 0.9888 0.5034 0.4661; 0.1470 0.7474 0.4758; 0.9888 0.6629 0.7186; 0.1570 0.9103 0.7130; 0.3258 0.1774 0.2245; 0.4999 0.4144 0.2293; 0.5052 0.2546 0.4746; 0.3246 0.4972 0.9594; 0.5070 0.7301 0.9709; 0.5068 0.9130 0.2236; 0.5400 0.7540 0.4735; 0.5165 0.9070 0.7227; 0.8425 0.2523 0.9697; 0.6714 0.1676 0.2290; 0.6782 0.9987 0.4640; 0.8316 0.2463 0.4716; 0.6728 0.1635 0.7183; 0.8429 0.4135 0.7202; 0.6760 0.5007 0.9610; 0.8364 0.7515 0.9660; 0.8417 0.9226 0.2167; 0.6766 0.4988 0.4832; 0.8413 0.7564 0.4728; 0.6951 0.6690 0.7179; 0.8418 0.9182 0.7210", "Hf": "0.1518 0.7519 0.9683; 0.5021 0.2636 0.9812; 0.3281 0.6613 0.2282; 0.3140 0.4863 0.4754; 0.8354 0.4117 0.2221; 0.6749 0.6649 0.2216", "Sr": "0.3393 0.0029 0.9699; 0.3415 0.0034 0.4724; 0.3128 0.1588 0.7172; 0.5083 0.4216 0.7178; 0.3381 0.6861 0.7084; 0.6703 0.0033 0.9725", "N": "0.0006 0.0024 0.2225; 0.1518 0.2523 0.2227; 0.9957 0.1616 0.4680; 0.1379 0.4158 0.4524; 0.0043 0.0074 0.7157; 0.1268 0.2661 0.7177; 0.9959 0.1677 0.9720; 0.1585 0.4242 0.9863; 0.9999 0.5081 0.2201; 0.1597 0.7534 0.2046; 0.9919 0.6635 0.4585; 0.1415 0.9022 0.4621; 0.9919 0.5047 0.7198; 0.1306 0.7550 0.7361; 0.9853 0.6596 0.9814; 0.1431 0.9140 0.9769; 0.3293 0.0056 0.2207; 0.5045 0.2511 0.2130; 0.3291 0.2107 0.4502; 0.5135 0.4204 0.4594; 0.3394 0.9409 0.7163; 0.5173 0.2312 0.7418; 0.3195 0.2044 0.9892; 0.4996 0.4353 0.9847; 0.3295 0.4878 0.2356; 0.5017 0.7360 0.2474; 0.3013 0.6574 0.4537; 0.5340 0.9040 0.4352; 0.2990 0.4883 0.6989; 0.5486 0.7532 0.6962; 0.3358 0.6580 0.9850; 0.5066 0.8768 0.0076; 0.6811 0.0043 0.2344; 0.8392 0.2438 0.2348; 0.6648 0.1686 0.4571; 0.8327 0.4148 0.4606; 0.6733 0.0005 0.7008; 0.8290 0.2521 0.7061; 0.6808 0.1977 0.9882; 0.8398 0.4154 0.9807; 0.6641 0.4934 0.2151; 0.8410 0.7612 0.2223; 0.6898 0.6580 0.4555; 0.8379 0.9155 0.4826; 0.7041 0.5141 0.7260; 0.8431 0.7544 0.7155; 0.6763 0.6612 0.9835; 0.8576 0.9050 0.9534"}}, "run_times": ["one route's r²SCAN+rVV10 relaxations and elastic bands in our DFT code, with starts and steps from PET-MAD (96 atoms): 1,207 s on 8 vCPUs (AMD EPYC 9755).", "a search for paths with PET-MAD, and its r²SCAN+rVV10 saddles in our DFT code, 2 runs (96 atoms): 3,415 to 7,948 s each on 16 vCPUs (AMD EPYC 9755).", "r²SCAN+rVV10 single points in our DFT code, with a search for lower electronic states and Bader charges (96 atoms): 1,588 s on 8 vCPUs (AMD EPYC 9755).", "the phases, bands and saddle relaxed again in r²SCAN, in our DFT code, with steps from PET-MAD (96 atoms): 972 s on 8 vCPUs (AMD EPYC 9755).", "r²SCAN single points in our DFT code, with a search for lower electronic states (96 atoms): 541 s on 8 vCPUs (AMD EPYC 9755).", "the phases, bands and saddle relaxed again in PBEsol, in our DFT code, with steps from PET-MAD (96 atoms): 846 s on 8 vCPUs (AMD EPYC 9755).", "PBEsol single points in our DFT code, with a search for lower electronic states (96 atoms): 143 s on 8 vCPUs (AMD EPYC 9755).", "the phases, bands and saddle relaxed again in LDA, in our DFT code, with steps from PET-MAD (96 atoms): 775 s on 8 vCPUs (AMD EPYC 9755).", "LDA single points in our DFT code, with a search for lower electronic states (96 atoms): 109 s on 8 vCPUs (AMD EPYC 9755).", "HSE06 single points in our DFT code, with a search for lower electronic states (96 atoms): 133 s on one H100.", "r²SCAN+rVV10 single points in our DFT code, with a search for lower electronic states and Berry phases (96 atoms): 772 s on 8 vCPUs (AMD EPYC 9755).", "r²SCAN single points in our DFT code, with a search for lower electronic states and Berry phases (96 atoms): 730 s on 8 vCPUs (AMD EPYC 9755).", "PBEsol single points in our DFT code, with a search for lower electronic states and Berry phases (96 atoms): 213 s on 8 vCPUs (AMD EPYC 9755).", "LDA single points in our DFT code, with a search for lower electronic states and Berry phases (96 atoms): 188 s on 8 vCPUs (AMD EPYC 9755)."]}